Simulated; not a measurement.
{"formula": "Co2B", "space_group": "I4/mcm", "property": "dilute substitutional solute", "of": {"solute": "Si"}, "method": {"name": "r²SCAN supercell, relaxed in a fixed cell and corrected for its strain", "program": "dft", "known_error": "In pure non-magnetic metals, plain r²SCAN missed 22 measured heats of solution by 0.13 eV on average and up to 0.5, 32 changes of volume by 0.6 Å³ and up to 3.8, with transition metals' the worst, and 18 bindings with a vacancy by 0.07 eV and up to 0.2, and all three heats at saturation were 0.3 to 0.7 eV too high; no compound was checked; no magnet was checked in this functional."}, "notes": ["One atom of Si took the place of one of Co or B in a ferromagnetic supercell of 96 atoms that repeats every 9.8 Å, and the atoms were relaxed in the fixed cell. Each of two unlike sites was calculated.", "No site between the atoms was calculated. Each relaxation kept its starting symmetry, so a lower form with less would have been missed. Zero-point motion and the entropy of vibrations are left out.", "The remaining notes are on the crystal's structure and ground state.", "r²SCAN puts the magnetic metals Cr, Fe and Co too low in energy beside many of their compounds, so one that has been made can seem unstable, most of all where that element is among its competing phases.", "r²SCAN can give a metal moments that are too large, or that the real one lacks, and can choose the wrong order."], "values": {"replaces": "Co", "heat_of_solution_from_its_element_eV": -0.07, "chemical_potential_of_the_replaced_atom_for_that_heat_from_its_element_eV": 0.0, "heat_of_solution_at_saturation_eV": 0.91, "change_of_volume_Å3_per_solute_atom": 0.0}, "structure": {"cell": {"a": 4.92, "c": 4.26}, "sites": [["Co", "8h", 0.1689, 0.6689, 0], ["B", "4a", 0, 0, 0.25]], "relaxed_in": "r²SCAN", "starting_structure": "a measured one from the Crystallography Open Database"}, "ground_state": {"method": "r²SCAN", "program": "dft", "energy_above_hull_meV_per_atom": 9, "magnetic_order": "ferromagnetic"}, "notes_on_the_results": {"notes": ["Its heat of solution on Co is −0.07 eV, counted from Si (space group Fd-3m), so dissolving it gives off heat. That is for the growth of the host that favours the solute most, with a chemical potential, counted from the element at 0 K, of 0.00 eV for Co, in equilibrium with solid CoB from the Materials Project. It would be 0.03 eV on B, in the growth that favours each. At saturation the heat on Co is 0.91 eV, with chemical potentials, counted from the elements at 0 K, of −0.99 eV for Si and 0.00 eV for Co, in equilibrium with solid CoB from the Materials Project and solid Co₁₉Si₈B₄ from the Materials Project. The higher that is, the less dissolves.", "Relaxing moves the nearest atoms: 4 B by 0.12 Å outwards on average; 3 Co by 0.08 Å inwards on average. By the cell's stress and the host's bulk modulus, each atom of Si would hardly change the crystal's volume, by 0.0 Å³. The Si has next to no moment. It changes the crystal's net moment by −3.78 μB."]}, "run_times": {"this_property": ["Choice of a supercell: 2 s on 16 vCPUs (Intel Xeon).", "r²SCAN single point, 4 runs (spin-polarised): from 36 s (6 atoms, 3,200 k-points) to 7.7 min (96 atoms, 200 k-points) on 16 vCPUs (AMD EPYC), summing to 10 min.", "r²SCAN single point (96 atoms, 200 k-points, spin-polarised): 10 min on 32 vCPUs (AMD EPYC).", "r²SCAN relaxation in a fixed cell, 4 runs (96 atoms, 16 k-points, spin-polarised): from 64 s (4 steps) to 3.0 min (6 steps) on 16 vCPUs (AMD EPYC), summing to 8.1 min.", "Together these used 10 vCPU-hours.", "Its runs, timed or not, include those on the perfect crystal, but not any shared ones behind its elements' energies and its competing phases."]}}